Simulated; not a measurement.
{"formula": "Ag5AuZn2", "space_group": "Pbam", "property": "electric field gradients and quadrupole couplings", "method": {"name": "r²SCAN", "program": "dft", "known_error": "These runs use's own PAW data, which differ from the ground state's."}, "notes": ["The gradients are for atoms at rest. Vzz is the tensor's principal value of largest size. A coupling is the size of eQVzz/h, for the isotope's tabulated quadrupole moment Q (Stone, IAEA, INDC(NDS)-0833, 2021). A site's number counts its element's sites in the structure's order.", "Spin–orbit coupling is left out, which can move the gradients at and beside Au. In our tests it moved some heavy elements' by next to nothing, and Bi's in Bi₂Se₃ by over half."], "caution": "Some of these results are doubtful; see the notes after them.", "values": {"sites": {"Ag1": {"Vzz_1e21_V_per_m2": -4.07, "asymmetry": 0.48}, "Ag2": {"Vzz_1e21_V_per_m2": -3.22, "asymmetry": 0.09}, "Ag3": {"Vzz_1e21_V_per_m2": -3.23, "asymmetry": 0.67}, "Au": {"Vzz_1e21_V_per_m2": -8.13, "asymmetry": 0.38, "Vzz_axis": "at 87° to its shortest bond (to Zn)", "isotope": "197Au", "quadrupole_coupling_size_MHz": 108, "highest_NQR_line_MHz": 55.0}, "Zn": {"Vzz_1e21_V_per_m2": 0.78, "asymmetry": 0.05, "isotope": "67Zn", "quadrupole_coupling_size_MHz": 2.31, "highest_NQR_line_MHz": 0.693}}}, "structure": {"cell": {"a": 5.729, "b": 11.467, "c": 4.017}, "sites": [["Ag", "2a", 0, 0, 0], ["Ag", "4g", 0.0189, 0.249, 0], ["Ag", "4h", 0.235, 0.8717, 0.5], ["Au", "2c", 0, 0.5, 0], ["Zn", "4h", 0.2326, 0.6209, 0.5]], "relaxed_in": "r²SCAN", "starting_structure": "a calculated one from the Alexandria database"}, "ground_state": {"method": "r²SCAN", "program": "dft", "energy_above_hull_meV_per_atom": 24, "magnetic_order": "none"}, "notes_on_the_results": {"notes": ["By Löwdin's projections in the DFT code, Au's d orbitals hold 9.79 electrons, and dxy + dx²−y² − (dxz + dyz)/2 − dz² is −0.01, with z along the axis of Vzz. These counts move charge from anions to cations, so they compare only between sites with like neighbours, and to about 0.03 electron. A positive imbalance makes Vzz more positive, but uneven p orbitals, which aren't counted, often outweigh it.", "The gradient at Au is less sure than the known error says. Those of linear gold(I) were 11 to 38% too small, and those of square-planar gold(III) up to 1.9 mm/s off, most of all where the measured one is near zero.", "At Ag1, Ag2, Ag3 and Zn, a coarser mesh of k-points may change the gradient by up to a quarter, or by 0.04 × 10²¹ V/m² where it is small."]}, "run_times": {"this_property": ["r²SCAN single point with electric field gradients (16 atoms, 704 k-points): 3.7 min on 4 vCPUs (Intel Xeon).", "r²SCAN single point with electric field gradients on a coarser k-mesh as a check (16 atoms, 324 k-points): 91 s on 4 vCPUs (Intel Xeon).", "r²SCAN single point (16 atoms, 324 k-points): 14 s on 16 vCPUs (AMD EPYC).", "Together these used 25 vCPU-minutes."]}}